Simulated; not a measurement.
{"formula": "La2NiPt4Ga3", "space_group": "P-4m2", "property": "plasma frequency and Fermi velocity", "method": {"name": "r²SCAN", "program": "The DFT code and BoltzTraP2 26.3.1", "known_error": "In our tests on 28 metals, its plasma frequencies missed the measured ones by 13% in the median and were mostly too high, most of all in the magnets Fe and FeSn, at 1.7 and 2.6 times the measured."}, "notes": ["BoltzTraP2 interpolated the bands from 115 irreducible k-points. The sums over the Fermi surface are at 300 K, without spin–orbit coupling. The plasma frequency is Drude's, unscreened. All electrons are taken to have one mean free path λ, which isn't calculated. Correlations that make electrons heavier are left out."], "values": {"plasma_frequency_eV": 3.31, "rms_fermi_velocity_1e5_m_per_s": 3.97, "resistivity_times_mean_free_path_1e-16_ohm_m2": 18.9, "lowest_plasma_frequency_eV": 2.51, "highest_plasma_frequency_eV": 3.65, "resistivity_times_mean_free_path_along_best_axis_1e-16_ohm_m2": 15.6, "resistivity_times_mean_free_path_along_worst_axis_1e-16_ohm_m2": 32.6}, "structure": {"cell": {"a": 4.175, "c": 10.853}, "sites": [["La", "2g", 0, 0.5, 0.2391], ["Ni", "1a", 0, 0, 0], ["Pt", "1c", 0.5, 0.5, 0.5], ["Pt", "1d", 0, 0, 0.5], ["Pt", "2g", 0, 0.5, 0.864], ["Ga", "1b", 0.5, 0.5, 0], ["Ga", "2g", 0, 0.5, 0.632]], "relaxed_in": "r²SCAN", "starting_structure": "a calculated one from the Alexandria database"}, "ground_state": {"method": "r²SCAN", "program": "dft", "energy_above_hull_meV_per_atom": 36, "magnetic_order": "none"}, "notes_on_the_results": {"notes": ["The plasma frequency is 3.65 eV in the ab plane and 2.51 along c, with a root mean square of 3.31. On their own k-mesh, these sums have 0.50 states per eV and atom at the Fermi level.", "The resistivity times λ is 15.6 × 10⁻¹⁶ Ω m² in the ab plane and 32.6 along c, with a harmonic mean of 18.9."]}, "run_times": {"this_property": ["r²SCAN single point with band energies (10 atoms, 256 k-points, bands at 50 k-points): 26 s on 4 vCPUs (AMD EPYC).", "r²SCAN single point with band energies, 2 runs (10 atoms, 256 k-points): 13 s (bands at 115 k-points) and 29 s (bands at 320 k-points) on 16 vCPUs (AMD EPYC).", "BoltzTraP2, band interpolation and Boltzmann transport, 2 runs (10 atoms, 9 bands): 5 s (50 irreducible k-points) and 5 s (115 irreducible k-points) on 4 vCPUs (AMD EPYC).", "Together these used 14 vCPU-minutes."]}}